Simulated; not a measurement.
{"formula": "Sm3Co2Ge3", "space_group": "Cmcm", "property": "altermagnetism and spin splitting", "method": {"name": "r²SCAN", "program": "our DFT code", "known_error": "Its classing of a given order agreed with a second analysis for all 137 antiferromagnets in our tests, so it is as sure as the calculated order and structure."}, "notes": ["The class leaves out the moments of the 4f electrons that are held in the core, and so holds only while those have no order of their own.", "The remaining notes are on the crystal's structure and ground state.", "Sm is calculated as trivalent, with its 4f electrons held in the core, so their moment and levels are left out. Its PAW file is pslibrary's, regenerated with an added f projector that was set by agreement with VASP.", "r²SCAN puts the magnetic metals Cr, Fe and Co too low in energy beside many of their compounds, so one that has been made can seem unstable, most of all where that element is among its competing phases.", "r²SCAN can give a metal moments that are too large, or that the real one lacks, and can choose the wrong order."], "structure": {"cell": {"a": 4.243, "b": 10.678, "c": 14.211}, "sites": [["Sm", "4c", 0, 0.135, 0.25], ["Sm", "8f", 0, 0.4152, 0.1095], ["Co", "8f", 0, 0.2891, 0.5857], ["Ge", "4c", 0, 0.8299, 0.25], ["Ge", "8f", 0, 0.1245, 0.041]], "relaxed_in": "r²SCAN", "starting_structure": "a calculated one from the Open Quantum Materials Database"}, "values": {"is_altermagnet_without_4f_moments": false, "largest_spin_moment_within_a_sphere_without_4f_moments_μB": 1.43, "best_other_order_less_best_altermagnet_meV_per_magnetic_atom": -50}, "ground_state": {"method": "r²SCAN", "program": "our DFT code", "energy_above_hull_meV_per_atom": 45, "magnetic_order_without_4f_moments": "antiferromagnetic"}, "notes_on_the_results": {"notes": ["In the calculated order, spins are parallel out to 4.67 Å, and opposed in all of the Co–Co pairs at 5.12 Å and in all at 5.75 Å. The real crystal's pattern can be another.", "It isn't an altermagnet, since a translation takes one spin's atoms to the other's, which makes the two spins' bands the same at every k-point. Of the orders that were searched, the best altermagnet lies 50 meV per Co higher. That compares the best order of each sort on the structure and k-points of the search's rougher runs, and so leaves out what each gains by relaxing."]}}